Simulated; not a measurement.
{"formula": "Sc6PuO12", "space_group": "R-3", "property": "Bader charges", "method": {"name": "r²SCAN+U (U = 1 eV on Pu), with Bader's analysis of the density", "program": "our DFT code", "known_error": "In our tests on over 100 crystals, our DFT code's and VASP's mean charges of an element differed by 0.01 e in the median, and by about 0.3 e at most, in perchlorates, where our DFT code's match a calculation with all the electrons."}, "notes": ["Sites are numbered by element in the order of the structure's list, and are given only where an element's atoms differ by 0.05 e or more.", "A range is over the atoms of one site, which the magnetic order or its distortion makes unlike.", "A Bader charge is not an oxidation state: in a salt it's usually smaller, and in an alloy it also counts how the atoms share the space.", "Our own script averages the atoms' charges, and gives any maximum of the density on a bond between two like atoms of a non-metal or metalloid to those atoms.", "The values leave out spin–orbit coupling.", "The remaining notes are on the crystal's structure and ground state.", "r²SCAN+U can choose the wrong magnetic order, or give one to a crystal that really has none."], "caution": "The crystal's structure or ground state is in some doubt; see the notes after the results.", "values": {"mean_charges_e": {"Sc": 2.11, "Pu": 2.7, "O": -1.28}, "charges_of_unlike_sites_e": {"O1": {"from": -1.24, "to": -1.17}, "O2": -1.37}, "mean_basin_volumes_Å3": {"Sc": 8.6, "Pu": 13.7, "O": 13.3}}, "structure": {"cell": {"a": 9.396, "c": 8.796}, "sites": [["Sc", "18f", 0.0295, 0.2459, 0.6368], ["Pu", "3a", 0, 0, 0], ["O", "18f", 0.0232, 0.197, 0.8788], ["O", "18f", 0.0234, 0.2143, 0.3929]], "relaxed_in": "r²SCAN+U (U = 1 eV on Pu)", "starting_structure": "a calculated one from the Alexandria database"}, "ground_state": {"method": "r²SCAN+U", "program": "our DFT code", "energy_above_hull_meV_per_atom": 38, "magnetic_order": "ferromagnetic", "kind_of_order_is_decided_in_this_method": false}, "notes_on_the_results": {"notes": ["The remaining notes are on the crystal's structure and ground state.", "The ground state's moments on plutonium are the spins alone, without the orbital moments that spin–orbit coupling brings. The real moments on plutonium, and their order, may be quite different, or they may vanish.", "The magnetic order is undecided, since the lowest states are too close to rank with confidence.", "The gap depends on the order: in r²SCAN+U and on the same k-points, another state, with opposed spins and no net moment, has a gap that is 0.05 eV wider.", "An order of the f orbitals strains the crystal by up to 1.0% and shifts atoms by up to 0.04 Å, which is averaged out in the structure that is given."]}, "run_times": {"this_property": ["Our DFT code, r²SCAN+U single point with Bader charges (19 atoms, 216 k-points, spin-polarised): 2.0 min on 16 vCPUs (Intel Xeon)."]}}